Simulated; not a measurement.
{"formula": "TaNb2As", "space_group": "I-4", "property": "Bader charges", "method": {"name": "r²SCAN, with Bader's analysis of the density", "program": "our DFT code", "known_error": "In our tests on over 100 crystals, our DFT code's and VASP's mean charges of an element differed by 0.01 e in the median, and by about 0.3 e at most, in perchlorates, where our DFT code's match a calculation with all the electrons."}, "notes": ["Sites are numbered by element in the order of the structure's list, and are given only where an element's atoms differ by 0.05 e or more.", "A Bader charge is not an oxidation state: in a salt it's usually smaller, and in an alloy it also counts how the atoms share the space.", "Our own script averages the atoms' charges, and gives any maximum of the density on a bond between two like atoms of a non-metal or metalloid to those atoms.", "Electrons between the atoms, as in an electride, count as an atom's unless the density has a maximum there.", "The values leave out spin–orbit coupling."], "values": {"mean_charges_e": {"Ta": 0.38, "Nb": 0.58, "As": -1.54}, "charges_of_unlike_sites_e": {"Nb1": 0.68, "Nb2": 0.48}, "mean_basin_volumes_Å3": {"Ta": 17.6, "Nb": 16.2, "As": 19.1}}, "structure": {"cell": {"a": 10.352, "c": 5.165}, "sites": [["Ta", "8g", 0.191, 0.2166, 0.2444], ["Nb", "8g", 0.0156, 0.6442, 0.987], ["Nb", "8g", 0.0834, 0.0961, 0.763], ["As", "8g", 0.0269, 0.7089, 0.4872]], "relaxed_in": "r²SCAN", "starting_structure": "a calculated one from the Alexandria database"}, "ground_state": {"method": "r²SCAN", "program": "our DFT code", "energy_above_hull_meV_per_atom": 21, "magnetic_order": "none"}, "run_times": {"this_property": ["Our DFT code, r²SCAN single point with Bader charges (16 atoms, 320 k-points): 28 s on 16 vCPUs (AMD EPYC)."]}}